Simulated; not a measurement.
{"formula": "HfAlB4", "space_group": "Immm", "property": "relaxed structure and formation energy", "method": {"name": "r²SCAN", "program": "dft", "known_error": "On alloys and other crystals with few anions or none in our tests, it missed measured formation enthalpies by 0.05 eV per atom and volumes by 1.5% on average. Its competing phases and elements may have used any of our builds. Put on one zero, their energies agreed within 0.13 meV per atom in nine of ten, but about one magnetic run in fifty ended in another state."}, "notes": ["A learned potential took the relaxation's first steps, and DFT finished it. No distortion of lower symmetry was looked for, except any that an order of spins or orbitals brings, so the crystal may be unstable against one.", "The values with spin–orbit coupling rest on a further run, with no atom moved. All the others leave it out.", "The hull is built from a list of measured and predicted phases of these elements, in the same method. Most of those were relaxed by a learned potential and then loosely by DFT, which in a few left the potential's cell as it was.", "In our tests the cohesive energies of 22 transition metals missed by 0.4 eV per atom on average, and a compound carries its elements' errors in proportion.", "The states at the Fermi level are averaged over about 0.1 eV.", "The formation energy is relative to hcp Hf, fcc Al and α-rhombohedral B.", "Our list of phases has no other structure of this formula, so none was compared."], "values": {"formation_energy_eV_per_atom": -0.473, "energy_above_hull_meV_per_atom": 93, "cohesive_energy_eV_per_atom": 6.26, "band_gap_eV": 0.0, "states_at_fermi_level_per_eV_per_atom": 0.17, "unenhanced_sommerfeld_coefficient_mJ_per_K2_per_mol_of_atoms": 0.39, "density_g_per_cm3": 7.34, "volume_Å3_per_atom": 9.37, "magnetic_order": "none", "formation_energy_with_spin_orbit_eV_per_atom": -0.473, "band_gap_with_spin_orbit_eV": 0.0, "states_at_fermi_level_with_spin_orbit_per_eV_per_atom": 0.16, "dimensions_of_bonding": 3, "is_polar": false, "nearest_neighbours_Å": {"B–B": 1.74, "Al–B": 2.46, "Hf–B": 2.47}, "neighbours": {"Hf": "12 B (4 at 2.47 and 8 at 2.48 Å), 4 Al at 3.03 Å and 2 Hf at 3.07 Å", "Al": "12 B (4 at 2.46 and 8 at 2.49 Å), 4 Hf at 3.03 Å and 2 Al at 3.07 Å", "B": "3 B (1 at 1.74 and 2 at 1.76 Å), 3 Al (1 at 2.46 and 2 at 2.49 Å) and 3 Hf (1 at 2.47 and 2 at 2.48 Å)"}, "lowest_mixture_of_other_formulas": [{"formula": "HfB2", "space_group": "P6/mmm", "share_of_atoms": 0.5, "formation_energy_eV_per_atom": -1.07, "structure_is_from": "the Materials Project"}, {"formula": "Al23B50", "space_group": "P-1", "share_of_atoms": 0.487, "formation_energy_eV_per_atom": -0.065, "structure_is_from": "the Materials Project"}, {"formula": "Al", "share_of_atoms": 0.013}], "energy_above_that_mixture_meV_per_atom": 93}, "structure": {"cell": {"a": 3.069, "b": 5.22, "c": 7.021}, "sites": [["Hf", "2a", 0, 0, 0], ["Al", "2c", 0.5, 0.5, 0], ["B", "8l", 0, 0.3329, 0.251]], "relaxed_in": "r²SCAN", "before_relaxation": {"source": "a calculated one from the Alexandria database", "space_group": "Immm", "cell": {"a": 3.08, "b": 5.228, "c": 7.066}, "sites": [["Hf", "2a", 0, 0, 0], ["Al", "2c", 0.5, 0.5, 0], ["B", "8l", 0, 0.3326, 0.2513]]}}, "notes_on_the_results": {"notes": ["No moments survive from a start with parallel spins."]}, "run_times": {"relaxation_and_ground_state": ["The learned potential PET-MAD, first guess at the structure, which DFT may not use (6 atoms): 18 s on 4 vCPUs (AMD EPYC).", "r²SCAN single point, 4 runs (6 atoms): from 10 s (576 k-points, light settings) to 19 s (1,536 k-points) on 4 vCPUs (Intel Xeon), summing to 56 s.", "r²SCAN relaxation (6 atoms, 720 k-points, 6 steps): 21 s on 4 vCPUs (Intel Xeon).", "r²SCAN relaxation (6 atoms, 1,536 k-points, 7 steps): 7 s on 16 vCPUs (AMD EPYC).", "r²SCAN single point with band energies (6 atoms, 864 k-points, bands at 645 k-points): 10 s on 16 vCPUs (Intel Xeon).", "r²SCAN single point with density of states (6 atoms, 360 k-points, 2,880-point k-mesh for the density of states): 18 s on 4 vCPUs (Intel Xeon).", "r²SCAN+SOC single point with density of states (6 atoms, 360 k-points, 2,880-point k-mesh for the density of states): 9 s on 16 vCPUs (AMD EPYC).", "Together these used 14 vCPU-minutes."]}}